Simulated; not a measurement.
{"formula": "Zr2CoP", "space_group": "P2_1/m", "property": "pair of antisites", "of": {"defect": "Co and Zr on each other's sites", "charge": 0}, "method": {"name": "r²SCAN supercell, relaxed in a fixed cell", "program": "dft", "known_error": "It wasn't checked against measurement; in our tests larger cells changed it by up to 0.52 eV, and may change it by more where the two atoms aren't neighbours or leave their sites."}, "notes": ["An element's sites are numbered in the order in which the structure lists them.", "The remaining notes are on the crystal's structure and ground state.", "r²SCAN puts the magnetic metals Cr, Fe and Co too low in energy beside many of their compounds, so one that has been made can seem unstable, most of all where that element is among its competing phases."], "caution": "Some of these results are doubtful; see the notes after them.", "structure": {"cell": {"a": 5.245, "b": 3.634, "c": 7.455, "beta": 109.98}, "sites": [["Zr", "2e", 0.2051, 0.25, 0.42], ["Zr", "2e", 0.7247, 0.25, 0.936], ["Co", "2e", 0.1414, 0.25, 0.7889], ["P", "2e", 0.6408, 0.25, 0.2888]], "relaxed_in": "r²SCAN", "starting_structure": "a calculated one from the Materials Project"}, "values": {"energy_to_exchange_two_nearby_atoms_eV": null}, "ground_state": {"method": "r²SCAN", "program": "dft", "energy_above_hull_meV_per_atom": 12, "magnetic_order": "antiferromagnetic"}, "notes_on_the_results": {"notes": ["Those differ slightly, which adds to the error of any difference between the runs, and can by itself fail a check.", "Its energy isn't settled. A pair that lies 0.46 eV above the cheapest fails a check. It changes the moments of atoms over 5.0 Å away by up to 0.3 μB, so the supercell has left the crystal's magnetic state. In a supercell of 64 atoms that repeats every 10.4 Å, the calculation gave 4.19 eV for the exchange of Co–Zr2 (2.76 Å). The cell's net moment changed by 0.42 μB. A lone swap's energy in this crystal may be very different, so nothing here counts as a value. A learned potential (PET-OMat) gave DFT its first guess. Co–Zr2 (2.65 Å), Co–Zr1 (2.66 Å) and Co–Zr1 (2.88 Å) don't count, since on relaxing one of the two atoms goes back to its own site. But the exchange of Co–Zr2 (2.65 Å) then leaves another defect, with an atom of Co 2.6 Å from the nearest Co site. That takes only about 2.6 eV, on the relaxation's k-points and with no further check, so the crystal may disorder more easily than its swap suggests.", "The remaining notes are on the crystal's structure and ground state.", "DFT often gives a metal weak moments that the real one lacks, so this one's may not be real."]}, "run_times": {"this_property": ["The learned potential PET-OMat, relaxations of a supercell with an antisite pair, 2 runs (64 atoms): 39 s (3 defect positions) and 46 s (5 defect positions) on 16 vCPUs (Intel Xeon).", "r²SCAN relaxation in a fixed cell, 7 runs (64 atoms, 18 k-points, spin-polarised): from 3.9 min (5 steps) to 26 min (24 steps) on 16 vCPUs (AMD EPYC), summing to 68 min.", "r²SCAN single point, 30 runs (spin-polarised): from 14 s (16 atoms, 72 k-points) to 21 min (64 atoms, 150 k-points) on 16 vCPUs (AMD EPYC), summing to 2.0 h.", "r²SCAN relaxation in a fixed cell, with its SCF unconverged, 4 runs (64 atoms, 18 k-points, spin-polarised): from 28 min to 92 min (3 steps) on 16 vCPUs (AMD EPYC), summing to 3.6 h.", "r²SCAN relaxation in a fixed cell, 3 runs (64 atoms, 18 k-points, spin-polarised): from 2.3 h (9 steps) to 4.1 h (16 steps) on 32 vCPUs (AMD EPYC), summing to 10 h.", "r²SCAN relaxation in a fixed cell, unfinished (64 atoms, 18 k-points, spin-polarised): 5.0 h on 32 vCPUs (AMD EPYC).", "Together these used 601 vCPU-hours.", "Its runs, timed or not, include those on the perfect crystal."]}}